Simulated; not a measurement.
{"formula": "Sr2Au3Ga4Si", "space_group": "P-4m2", "property": "Mössbauer parameters", "of": {"nucleus": "197Au"}, "method": {"name": "r²SCAN", "program": "dft", "known_error": "Those of linear gold(I) were 11 to 38% too small, and those of square-planar gold(III) up to 1.9 mm/s off, most of all where the measured one is near zero."}, "notes": ["Spin–orbit coupling is left out, which can move the gradients at and beside Au. In our tests it moved some heavy elements' by next to nothing, and Bi's in Bi₂Se₃ by over half.", "The line was fitted to shifts from −1.47 to +2.45 mm/s, so one outside that range may be further off."], "caution": "Some of these results are doubtful; see the notes after them.", "structure": {"cell": {"a": 4.406, "c": 10.812}, "sites": [["Sr", "2g", 0, 0.5, 0.2482], ["Au", "1a", 0, 0, 0], ["Au", "2g", 0, 0.5, 0.6311], ["Ga", "1c", 0.5, 0.5, 0.5], ["Ga", "1d", 0, 0, 0.5], ["Ga", "2g", 0, 0.5, 0.8683], ["Si", "1b", 0.5, 0.5, 0]], "relaxed_in": "r²SCAN", "starting_structure": "a calculated one from the Alexandria database"}, "values": {"sites": {"Au1": {"isomer_shift_mm_per_s": null, "quadrupole_splitting_mm_per_s": -1.21, "Vzz_1e21_V_per_m2": -11.4, "asymmetry": 0, "Vzz_axis": "along c"}, "Au2": {"isomer_shift_mm_per_s": null, "quadrupole_splitting_mm_per_s": -0.55, "Vzz_1e21_V_per_m2": -4.93, "asymmetry": 0.53, "Vzz_axis": "along c (towards a neighbouring Ga)"}}}, "ground_state": {"method": "r²SCAN", "program": "dft", "energy_above_hull_meV_per_atom": 38, "magnetic_order": "none"}, "notes_on_the_results": {"notes": ["The parameters are for atoms at rest. Velocities are for the γ ray of 77.3 keV. The splitting has the sign of eQVzz, for the ground level's tabulated quadrupole moment Q of +547 mb (Stone, IAEA, INDC(NDS)-0833, 2021). A site's number counts its element's sites in the structure's order.", "At Au1 the isomer shift comes out as +3.70 mm/s.", "At Au2 the isomer shift comes out as +4.65 mm/s.", "At Au2, a coarser mesh of k-points changes the quadrupole splitting by 0.04 mm/s.", "By Löwdin's projections in the DFT code, Au1's d orbitals hold 9.59 electrons, and dxy + dx²−y² − (dxz + dyz)/2 − dz² is 0.00, with z along the axis of Vzz; Au2's d orbitals hold 9.55 electrons, and dxy + dx²−y² − (dxz + dyz)/2 − dz² is −0.01, with z along the axis of Vzz. These counts move charge from anions to cations, so they compare only between sites with like neighbours, and to about 0.03 electron. A positive imbalance makes Vzz more positive, but uneven p orbitals, which aren't counted, often outweigh it.", "The isomer shift is against a source in Pt, from the density at the nucleus by a straight line that is fitted to the measured shifts of 12 sites. It misses those by nearly a fifth of their range, so the shift isn't given as a value."]}, "run_times": {"this_property": ["r²SCAN single point with electric field gradients (10 atoms, 1,960 k-points): 64 s on 4 vCPUs (Intel Xeon).", "r²SCAN single point with electric field gradients on a coarser k-mesh as a check (10 atoms, 864 k-points): 59 s on 4 vCPUs (Intel Xeon).", "r²SCAN single point (10 atoms, 432 k-points): 37 s on 4 vCPUs (AMD EPYC).", "Together these used 11 vCPU-minutes."]}}